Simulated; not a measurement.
{"step": "Ir(cyclo[C(CH2)CHCHCHCH])* → Ir* + cyclo[C(CH2)CHCHCHCH]*", "face": "Ir(111)", "about": "Part of a network of reactions for the thermal atomic layer deposition of Ir on itself. The slab was cut from the crystal at rev-vdW-DF2's lattice (a = 3.859 Å), and is 11.1 Å thick, with its lowest 67% of atoms held. In rev-vdW-DF2's tests of this slab with Cl, CO and an adatom, a finer k-mesh than the energies' moved an energy of adsorption by up to 0.02 eV (1.0%), a wider cell (where the site was the same) by 0.05 eV (2.3%), and more held layers by 0.06 eV (2.9%), where the percentages are of those energies' mean size.", "method": "Plane-wave PAW DFT in our DFT code. rev-vdW-DF2 made the structures and vibrations, from starts that learned potentials proposed, and r²SCAN+rVV10, optB88-vdW and RPBE are single points on those structures. optB88-vdW is close kin to rev-vdW-DF2, so their agreement shows little, and RPBE has no dispersion, so it binds large fragments too weakly. A star marks what is adsorbed. Each fragment is alone in its cell on a clean face, where a film that grows is crowded and rough. Energies are electronic, with no zero-point energy unless they say so. The slab is Ir96, with its lowest 64 atoms held, in a cell of 1.03 nm² by 30 Å, with a dipole correction. Its k-mesh is 2×2 shifted for structures and 3×3 shifted for energies, which are extrapolated from a Gaussian smearing of 0.2 eV. Each energy had a search for lower electronic states. rev-vdW-DF2's also tested for a magnet, and the other methods have spin only where it found one. Wavenumbers are with the slab held still, so by the reduced mass the stretch of a bond to one of its atoms is too low, by up to about half where that atom is much the lighter. Reactants and products are each at their lowest found, and apart, from runs that aren't among those timed here. Atoms count as bonded within 1.22 times the sum of their covalent radii plus 0.1 Å, and hollows of different stacking aren't told apart.", "search": "The learned potential PET-MAD began 32 scans, and refined the lowest, which it also tried at 24 other places. Another learned potential climbed from 32 copies of the lowest tops. DFT tried 3 of the lowest paths, and a lower one may exist. Moves between sites and conformers are taken to be faster than the step. One calculator jumped between all these structures, which is the likely cause of any warning on its trajectory's energy.", "known_errors": ["Against 15 barriers of small molecules on Ru, Rh, Ir and NiAl, derived from measurements (three are those of functionals that match molecular beams, one of them RPBE), the mean absolute error was 0.41 eV (46% of the mean size) in rev-vdW-DF2, 0.50 (55%) in r²SCAN+rVV10, 0.35 (39%) in optB88-vdW and 0.16 (18%) in RPBE. On average rev-vdW-DF2 put the 7 from the gas 0.56 eV (77%) too low, the 5 splittings on the surface 0.29 eV (31%) too low and the 3 recombinations 0.28 eV (22%) too high. In rev-vdW-DF2, 29 differences between them of over 0.2 eV (0.87 on average) were 58% off, and 86% had the right sign. So rev-vdW-DF2 missed our pass mark (0.2 eV and 25%, with differences under 50% off and 85% right in sign). RPBE met it. Trends between faces are barely tested. No measured case had a halogen, a precursor or a large ligand, or was on Mo or a silicide.", "In all 26 whole reactions that were checked against tabulated enthalpies (of metal halides, carbonyls and RuO₄), all four methods put the way from the gaseous precursor to the film too far uphill, by a mean 1.6 to 1.9 eV a molecule (47% to 57% of the mean size). Their spread doesn't show this error, and how it's shared among the steps is unknown.", "A random 162 steps were searched again on PET-MAD alone, about three times as hard and from another seed. In rev-vdW-DF2 its top was over 0.1 eV lower (about 14% of a typical barrier) in 24, and that much higher in 11. Only 10 of the lower ones were converged saddles that lead to the products, and those were at most 0.5 eV lower.", "As a test of the program alone, VASP made r²SCAN+rVV10 single points on the same structures for 1099 steps of smaller fragments without spin. Its barriers differed from our DFT code's by a mean 0.004 eV (0.6% of their mean size), and by at most 0.03."], "outcome": "The top is a saddle that was converged on DFT's forces, with a negative curvature along its mode. DFT relaxations from its two sides gave the structures before and after it. Those could stop at 0.05 eV/Å, so either may be a shelf and no true minimum.", "top_above_the_reactants_eV": {"rev-vdW-DF2": 1.01, "r²SCAN+rVV10": 1.06, "optB88-vdW": 1.14, "RPBE": 1.66, "range": "0.65 eV, 53% of their mean size (0.13 eV without RPBE)"}, "reaction_energy_eV": {"rev-vdW-DF2": 0.07, "r²SCAN+rVV10": 0.05, "optB88-vdW": 0.14, "RPBE": 0.63, "range": "0.58 eV, 261% of their mean size (0.09 eV without RPBE)", "signs": "agree"}, "rates": {"about": "By transition-state theory, at kT/h over the highest in free energy of the top and the two sides, with no tunnelling, diffusion or count of equivalent paths. Where two fragments meet, a constant is per site, and is to be multiplied by both coverages. The adsorbate's atoms vibrate harmonically on a rigid slab, with imaginary modes and those under 50 cm⁻¹ raised to that, which understates the entropy of what is loosely bound.", "°C": [200, 300, 400], "forward": {"rev-vdW-DF2_zero_point_change_to_the_top_eV": -0.11, "rev-vdW-DF2_prefactor_over_the_top_at_300_°C_per_s": "3.0e+11", "log10_rate_constant_per_s": {"rev-vdW-DF2": [1.9, 3.6, 4.7], "r²SCAN+rVV10": [1.4, 3.1, 4.4], "optB88-vdW": [0.5, 2.4, 3.8], "RPBE": [-5.0, -2.1, -0.1], "range": [6.9, 5.7, 4.8], "range_without_RPBE": [1.4, 1.2, 0.9]}}, "backward": {"rev-vdW-DF2_zero_point_change_to_the_top_eV": -0.09, "rev-vdW-DF2_prefactor_over_the_top_at_300_°C_per_s": "2.3e+12", "log10_rate_constant_per_s": {"rev-vdW-DF2": [3.3, 4.9, 6.0], "r²SCAN+rVV10": [2.6, 4.3, 5.5], "optB88-vdW": [2.7, 4.4, 5.6], "RPBE": [2.4, 4.2, 5.4], "range": [0.9, 0.7, 0.6], "range_without_RPBE": [0.7, 0.6, 0.5]}}}, "in_rev-vdW-DF2": {"apart": {"Ir(cyclo[C(CH2)CHCHCHCH])*": "Ir to 3 Ir; C to 1 Ir", "Ir*": "Ir to 3 Ir", "cyclo[C(CH2)CHCHCHCH]*": "C to 1 Ir (×5)"}, "along_the_path": {"before": {"eV_against_the_top_on_the_structures_mesh": -0.36, "parting_Ir1–C6_Å": 2.03, "bonded": "Ir to 3 Ir; C to 1 Ir (×5)"}, "top": {"eV_against_the_top_on_the_structures_mesh": 0.0, "parting_Ir1–C6_Å": 2.2, "bonded": "Ir to 4 Ir; C to 1 Ir (×6)"}, "after": {"eV_against_the_top_on_the_structures_mesh": -0.56, "parting_Ir1–C6_Å": 3.36, "bonded": "Ir to 3 Ir; C to 1 Ir (×5)"}}, "at_the_top": {"bonds_to_the_slab_Å": {"Ir1–Ir(s)": [2.42, 2.46, 2.9, 3.03], "C2–Ir(s)": [2.17], "C5–Ir(s)": [2.27], "C6–Ir(s)": [2.31], "C8–Ir(s)": [2.2], "C10–Ir(s)": [2.23], "C12–Ir(s)": [2.11]}, "own_bonds_Å": {"C2–C5": 1.47, "Ir1–C6": 2.2, "C5–C6": 1.49, "Ir1–H7": 1.96, "C6–H7": 1.17, "C6–C8": 1.5, "C8–C10": 1.43, "C5–C12": 1.49, "C10–C12": 1.48}, "bader_charge_e": -0.28, "bader_charges_e": {"Ir1": 0.0, "C2": -0.09, "C5": -0.07, "C6": -0.17, "C8": -0.07, "C10": -0.08, "C12": -0.09}, "work_function_eV": {"clean": 5.75, "with_it": 4.51}, "d_band_centre_of_the_bonded_atoms_when_clean_eV": -2.13, "largest_move_of_a_slab_atom_Å": 0.23, "wavenumbers_cm-1": "80i 98 124 141 159 225 259 340 371 384 479 520 603 625 716 741 769 814 841 859 901 909 960 991 1002 1033 1081 1170 1205 1281 1299 1334 1404 2250 2951 3013 3026 3078 3097", "structure_Å": "Ir1 0.00 0.00 1.92; C2 -4.13 -1.13 2.20; H3 -3.98 -0.09 2.53; H4 -4.93 -1.63 2.78; C5 -2.90 -1.93 2.11; C6 -1.46 -1.60 2.30; H7 -1.27 -0.84 3.17; C8 -0.73 -2.91 2.30; H9 0.25 -3.00 2.77; C10 -1.67 -3.98 2.20; H11 -1.50 -4.98 2.59; C12 -3.04 -3.41 2.07; H13 -3.84 -3.85 2.68; Ir(s) 0.76 -1.32 -0.01; Ir(s) -0.79 1.26 0.01; Ir(s) 1.96 1.10 0.10; Ir(s) -2.08 -1.24 0.10; Ir(s) -4.82 -1.19 0.15; Ir(s) -0.71 -3.64 0.22; Ir(s) -3.48 -3.64 0.02"}}, "run_times": ["a search for a fragment's poses with the learned potential PET-MAD (109 atoms): 266 s on 16 vCPUs (AMD EPYC).", "a search for a step's saddles with the learned potential PET-MAD (109 atoms): 1,508 s on 16 vCPUs (AMD EPYC).", "rev-vdW-DF2 search for a saddle and its ends in our DFT code, with the learned potential PET-MAD choosing the steps (109 atoms): 1,329 s on 16 vCPUs (AMD EPYC).", "rev-vdW-DF2 relaxation of a slab in our DFT code (96 atoms): 58 s on 16 vCPUs (AMD EPYC).", "rev-vdW-DF2 single point on a slab in our DFT code, with a search for lower electronic states, 3 runs (96 to 109 atoms): 37 to 664 s each on 16 vCPUs (AMD EPYC).", "r²SCAN+rVV10 single point on a slab in our DFT code, with a search for lower electronic states, 2 runs (96 to 109 atoms): 276 to 311 s each on 16 vCPUs (AMD EPYC).", "optB88-vdW single point on a slab in our DFT code, with a search for lower electronic states, 2 runs (96 to 109 atoms): 70 to 78 s each on 16 vCPUs (AMD EPYC).", "RPBE single point on a slab in our DFT code, with a search for lower electronic states, 2 runs (96 to 109 atoms): 52 to 65 s each on 16 vCPUs (AMD EPYC).", "searches for saddles and their ends with a learned potential, and not DFT (109 atoms): 13 s on one shared H100.", "rev-vdW-DF2 force constants of an adsorbate by finite differences in our DFT code, 3 runs (109 atoms): 686 to 805 s each on 16 vCPUs (AMD EPYC)."]}